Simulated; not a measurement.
{"property": "capture of carriers at a defect's level", "host": "bixbyite In₂O₃", "formula": "In2O3", "space_group": "Ia-3", "defect": "N on a site of O next to Si on a site of In", "symbol": "N_O–Si_In", "level": "(+3/+2)", "lies_on": "site 2 of In's 2 kinds (6 O at a mean 2.19 Å in the crystal)", "method": "Every value is calculated by DFT, and not measured, in our plane-wave PAW DFT code. Each is under its method's name: the screened hybrid HSE06; DD-r²SCAN, which is r²SCAN with a share of 1/ε∞ = 0.232 of unscreened exact exchange; the middle-range hybrid HISS; or plain r²SCAN, whose gap is too narrow. The cell has 160 sites, on r²SCAN's lattice, with one mean-value k-point and smooth cutoffs centred on 510 eV (HSE06 and HISS) and 540 eV (DD-r²SCAN and r²SCAN). Each charge's start came from a search of many sites, shapes and spins in r²SCAN and HSE06, on an earlier build. HSE06 relaxed those starts. To find two states that a downhill path joins, one charge's structure is then given the other charge and relaxed. Each method relaxed both states at those spins, and followed each along the line through the minima, with closed shells kept unpolarised. Lower electronic states were searched for at both minima's structures, and not at the other points. The points take a looser SCF tolerance than the default, which moved a test's energy by under 0.2 meV. Where the carrier leaves its orbital on the defect, the difference of the two curves is extended as a straight line. Levels have Kumagai and Oba's correction (Phys. Rev. B 89, 195205), and count from that method's own band edges. The ions beyond the cell are added, as a second vibration that a point charge displaces, to the relaxation energies, Huang–Rhys factors, light, barriers and cross-sections. Cross-sections follow Alkauskas, Yan and Van de Walle (Phys. Rev. B 90, 075202), on each method's anharmonic curves. All take HSE06's electron–phonon coupling with the bands within 26 meV of the edge, uncorrected for the cell's charge, and a point charge's Sommerfeld factor at HSE06's harmonic mean mass. That analysis is by our own code. There is no spin–orbit coupling, dispersion term, vibrational entropy or narrowing of the gap by vibrations.", "lab_check": {"result": "This kind missed most of the marks that were set before it was compared with measurements. Only its levels passed. The figures are HSE06's, mostly for Si, Ge and GaN, and no gate oxide or silicon nitride was checked.", "levels": "Passed in HSE06 and DD-r²SCAN, and missed in the other two. 55 of 57 were found, and missed by 0.13 eV on average (10% of the gap), and by up to 0.67. DD-r²SCAN's missed by 0.13, HISS's by 0.18 and r²SCAN's by 0.28. Differences within a host missed by 0.14 eV, which is 90% of their mean size, though those over 0.2 eV had the right sign in 93% of pairs. The only three in oxides (Ga₂O₃ and ZnO) were all about 0.4 eV too shallow (34 to 71% of their depth). HSE06's gaps of GaN and AlN are 8% too narrow, and the other hybrids' 5 to 16% too wide. Oxides' gaps may be further off.", "relaxation_energies": "Missed. 20 were too large by 0.17 eV on average (53% of the measured mean), as an offset and not a factor, and the other hybrids' were larger still. In GaN about 0.07 eV of that comes from how the measured ones are defined. Changes within a host were good to 28%, and those over 0.1 eV had the right sign in 96% of pairs. Ten phonon energies were 37% too low, largely as they leave out the ions beyond the cell.", "light": "Missed. All 16 energies were too low, by 0.45 eV on average (17%; DD-r²SCAN's missed by 12% and HISS's by 11%) and by up to 1.3 in ZnO, though changes over 0.2 eV within a host all had the right sign. Ten widths in GaN were within 11% on average, but their order was unreliable.", "cross_sections": "Missed badly. 30 of 44 got a value. The 16 that release under three times their relaxation energy were off by a median factor of 10, and by up to 10⁵. The other 14 were off by a median factor of about 6,000, and by up to 10¹⁰ or more, nearly all too low, as were all 7 at attractive centres.", "barriers": "Missed. The cross-sections' own had a value for only 11, which missed by 0.02 eV on average, or as much as their size. Of the 16 classical barriers on the curves, 8 were under 0.1 eV, and the rest were 0.12 to 2.3 eV. So a high barrier or a small cross-section here doesn't show that the real capture is slow."}, "known_error": "A random sample, of 69 levels of 25 defects, was repeated in HSE06 in a cell about twice as large, at one k-point. In gaps over 2 eV the levels moved by 0.3% of the gap on average, the relaxation energies by 1.5% of their mean and the barriers by 5% of theirs. In narrower gaps those were 1.3%, 7% and 27%, the last mostly in a few cases. Cross-sections typically moved under twofold, but at worst by over 10⁵ (in Ge). By the later, fuller set of those repeats, about one in nine distances between the minima, and one in seven Huang–Rhys factors, moved by 10% or more. Searching 26 crossings in all coordinates changed their barriers by about 20% of their mean, and lowered 5 by over 0.1 eV. In a small cell, VASP's HSE06 repeated 172 sums of the two relaxation energies to 0.3% of their mean in the wider gaps, and to 0.5% in the narrower. In one more it ended in another electronic state, and was 55% higher. A barrier that rests on an extended curve is rough. Searching 61 defects again, with three times the random moves, found a lower state at 7 of their 183 stable charges (4%).", "definitions": "Q is the mass-weighted distance along the straight line from the higher charge's minimum (x = 0) to the lower's (x = 1). A charge's relaxation energy is its energy at the other's structure above its own minimum. Its phonon energy is from the cell's curvature along Q about that minimum, and its Huang–Rhys factor counts the phonons in its relaxation. A barrier on the curves is the least classical energy at which the two states meet, with the carrier at its band's edge. Tunnelling or a crossing off the line can make a real activation energy far lower, and a repulsive centre's field adds to it. Marcus's is (released − λ)²/4λ, for the mean relaxation energy λ, where the two are within twofold. A capture is inverted if it releases more than the final charge's relaxation energy. Light's energies are vertical ones, between the level and that band's edge. They're given where they lie in the gap and both charges keep the carrier on the defect, and don't show that it glows. A width is at half height, for a Gaussian. It takes one vibration along the line for all those in the cell, and so is narrower than they would give wherever soft and stiff ones both take part. A cross-section is for direct capture by many phonons alone, into one final structure, and is the coefficient over √(3kT/m), with the density-of-states mass. It leaves out capture through excited or hydrogen-like states, other vibrations, Auger capture and light, so a real one can be far larger. The carrier is taken to be in its band, though many oxides trap holes by themselves. A host's atom between the sites, with an empty site beside it, has sometimes just swung aside by about 1 Å, with its bonds whole. A small v is a vacancy.", "notes_with_values_in_HSE06_unless_they_name_another_method": ["In this host HSE06 traps a hole with no defect, about 0.12 eV from its band's edge. So a defect binds one only by as much as its level is deeper than that.", "Some of these results are doubtful; see the notes after them."], "band_gap_eV": {"HSE06": 2.6, "DD-r²SCAN": 3.52, "HISS": 3.55, "r²SCAN": 1.67}, "level_above_valence_band_eV": {"HSE06": 1.88, "DD-r²SCAN": 2.47, "HISS": 2.54, "r²SCAN": 1.03}, "distance_between_the_minima_u½Å": {"HSE06": 4.39, "DD-r²SCAN": 4.38, "HISS": 4.44, "r²SCAN": 4.17}, "longest_move_of_an_atom_Å": {"HSE06": 0.32, "DD-r²SCAN": 0.33, "HISS": 0.33, "r²SCAN": 0.31}, "part_of_each_relaxation_energy_from_ions_beyond_the_cell_eV": 0.22, "states": [{"charge": 3, "net_spin_μB": 1, "structure_in_HSE06": "One N lies between the sites, with 1 O at 1.35 Å and 1 Si at 1.79 Å. One Si lies 0.53 Å from a 6-fold site of In, with 4 O at 1.72 to 1.82 Å and 1 N at 1.79 Å. A 4-fold site of O is empty, 1.41 Å from the N and 2.53 Å from the Si. Those two atoms are 1.79 Å apart.", "relaxation_energy_eV": {"HSE06": 1.44, "DD-r²SCAN": 1.51, "HISS": 1.57, "r²SCAN": 1.27}, "phonon_energy_meV": {"HSE06": 24, "DD-r²SCAN": 24, "HISS": 24, "r²SCAN": 24}, "Huang_Rhys_factor": {"HSE06": 55.0, "DD-r²SCAN": 56.0, "HISS": 58.0, "r²SCAN": 47.0}}, {"charge": 2, "net_spin_μB": 0, "structure_in_HSE06": "One N lies between the sites, with 1 O at 1.49 Å and 1 Si at 1.77 Å. One Si lies 0.36 Å from a 6-fold site of In, with 4 O at 1.74 to 1.88 Å and 1 N at 1.77 Å. A 4-fold site of O is empty, 1.10 Å from the N and 2.33 Å from the Si. Those two atoms are 1.77 Å apart.", "relaxation_energy_eV": {"HSE06": 1.25, "DD-r²SCAN": 1.34, "HISS": 1.41, "r²SCAN": 1.05}, "phonon_energy_meV": {"HSE06": 23, "DD-r²SCAN": 23, "HISS": 23, "r²SCAN": 23}, "Huang_Rhys_factor": {"HSE06": 48.0, "DD-r²SCAN": 51.0, "HISS": 54.0, "r²SCAN": 38.0}}], "electron_capture": {"reaction": "N_O–Si_In(+3) + e⁻ → N_O–Si_In(+2)", "centre": "attractive", "energy_released_eV": {"HSE06": 0.73, "DD-r²SCAN": 1.05, "HISS": 1.0, "r²SCAN": 0.64}, "barrier_rests_on_an_extended_curve_in": "HSE06", "barrier_on_the_curves_eV": {"HSE06": 0.07, "DD-r²SCAN": 0.02, "HISS": 0.03, "r²SCAN": 0.07}, "Marcus's_barrier_eV": {"HSE06": 0.07, "DD-r²SCAN": 0.02, "HISS": 0.04, "r²SCAN": 0.06}, "absorbed_light_that_frees_the_carrier_eV": {"HSE06": 2.16, "DD-r²SCAN": 2.56, "HISS": 2.57}, "doubts_on_the_cross_section": "With the coupling at N_O–Si_In(+3) instead, HSE06 gives 1.7e-16 cm², though that coupling may be another orbital's. An attractive centre often captures much faster through its hydrogen-like states.", "direct_multiphonon_cross_section_at_300_K_cm²": {"HSE06": 1.8e-15, "DD-r²SCAN": 1.6e-14, "HISS": 8.9e-15, "r²SCAN": 3.1e-15}, "its_range_among_the_hybrids_in_decades": 0.9, "in_HSE06": {"coupling_eV_per_u½Å": 0.0085, "coupling_taken_at": "N_O–Si_In(+2)", "Sommerfeld_factor_at_300_K": 22.0, "coefficient_at_300_K_cm³_per_s": 4.4e-08, "cross_section_cm²": {"150 K": 9.1e-16, "450 K": 2.1e-15}, "its_activation_energy_near_300_K_eV": 0.02}}, "hole_capture": {"reaction": "N_O–Si_In(+2) + h⁺ → N_O–Si_In(+3)", "centre": "repulsive", "energy_released_eV": {"HSE06": 1.88, "DD-r²SCAN": 2.47, "HISS": 2.54, "r²SCAN": 1.03}, "barrier_on_the_curves_eV": {"HSE06": 0.04, "r²SCAN": 0.01}, "Marcus's_barrier_eV": {"HSE06": 0.05, "DD-r²SCAN": 0.19, "HISS": 0.19, "r²SCAN": 0.0}, "emitted_light_eV": {"HSE06": 0.44, "DD-r²SCAN": 0.96, "HISS": 0.97}, "its_width_at_0_K_eV": {"DD-r²SCAN": 0.5, "HISS": 0.52}, "doubts_on_the_cross_section": "The coupling along the line is very weak, as it is where symmetry forbids it, so other vibrations, or a band just past the edge, may carry the capture. In HSE06 the curves cross close to the minimum at which the coupling was taken, where a coupling that is linear in the move vanishes, so the cross-section may be off tenfold or more, mostly by being too small. A point charge overstates the repulsion of so heavy or weakly screened a carrier.", "direct_multiphonon_cross_section_at_300_K_cm²": {"HSE06": "under 1e-24", "DD-r²SCAN": "under 1e-24", "HISS": "under 1e-24"}, "in_HSE06": {"coupling_eV_per_u½Å": 0.0038, "coupling_taken_at": "N_O–Si_In(+2)", "Sommerfeld_factor_at_300_K": 2.3e-10}}, "agreement_between_methods": {"the_level_lies": {"in the gap's upper half": "HSE06, DD-r²SCAN, HISS and r²SCAN"}, "the_lower_barrier_on_the_curves_is": {"neither, within 0.05 eV or both too high": "HSE06", "the electron's": "DD-r²SCAN and HISS", "the hole's": "r²SCAN"}, "the_electron's_capture_is": {"not inverted": "HSE06, DD-r²SCAN, HISS and r²SCAN"}, "the_hole's_capture_is": {"inverted": "HSE06, DD-r²SCAN and HISS", "not inverted": "r²SCAN"}, "range_of_λ_among_the_hybrids_as_percent_of_its_mean": 10}, "atoms_in_HSE06": {"orbital_that_takes_the_carrier": "By Löwdin's projections at x = 0.5 and one k-point, which can make like atoms differ, it has 61% on N1 (mostly p) and 16% on O1 (mostly p), and 1% on the half of the atoms that is furthest from the defect.", "bonds_and_near_distances_that_change_most_Å_from_+3_to_+2": ["In3–N1 3.121 → 2.631", "In1–N1 3.001 → 2.567", "In4–O1 2.542 → 2.714", "O1–N1 1.348 → 1.491", "In3–O9 2.136 → 2.264", "In1–O10 2.121 → 2.231"], "columns": "atom | place at x = 0, in Å from the defect's middle | move to x = 1, in Å | moments at x = 0 and 1, in μB | Bader charges likewise", "nearest_atoms": ["N1 | -0.30 -0.32 0.50 | 0.21 0.19 0.15 | 0.63 0.00 | -0.71 -1.17", "Si1 | -0.32 -0.38 -1.29 | 0.04 0.05 0.19 | 0.04 0.00 | 3.23 3.22", "O1 | -1.12 -1.30 0.92 | 0.09 0.10 0.15 | 0.21 0.00 | -0.83 -0.93", "O2 | 0.93 0.67 -1.83 | 0.01 0.02 0.04 | 0.00 0.00 | -1.48 -1.48", "O3 | -1.56 -1.43 -1.88 | 0.03 0.04 0.15 | 0.00 0.00 | -1.48 -1.47", "O4 | 0.83 -1.77 -1.52 | 0.03 0.01 0.04 | 0.02 0.00 | -1.45 -1.43", "O5 | -1.50 0.99 -1.53 | -0.01 0.04 0.03 | 0.02 0.00 | -1.44 -1.43", "In1 | -0.42 2.15 2.19 | -0.04 -0.16 -0.14 | 0.01 0.00 | 1.94 1.93", "In2 | 1.90 2.21 -0.47 | 0.01 0.02 -0.01 | 0.00 0.00 | 1.94 1.94", "In3 | 2.28 -0.17 2.25 | -0.17 0.00 -0.15 | 0.01 0.00 | 1.95 1.93", "O6 | 3.17 1.07 0.72 | 0.03 0.02 -0.03 | 0.00 0.00 | -1.29 -1.30", "O7 | 1.03 3.33 1.14 | -0.01 -0.01 -0.01 | 0.00 0.00 | -1.30 -1.30", "O8 | 0.99 1.12 3.41 | -0.04 -0.01 0.01 | 0.00 0.00 | -1.29 -1.30", "In4 | -2.52 -2.95 -0.42 | 0.01 0.01 0.01 | 0.00 0.00 | 1.97 1.96", "O9 | 3.78 0.71 3.49 | -0.06 -0.03 -0.04 | 0.00 0.00 | -1.30 -1.31", "O10 | -1.35 3.56 3.48 | 0.03 -0.05 -0.04 | 0.00 0.00 | -1.31 -1.31"]}, "curves_in_HSE06": {"columns": "x | Q in u½Å | the cell's energy in eV above its own minimum, of N_O–Si_In(+3) | of N_O–Si_In(+2). Brackets mark a point that the curve leaves out, as one charge's electrons are changing their state there or before it, and a dash one that wasn't obtained.", "points": ["-1.36 | -5.95 | 2.589 | –", "-1.01 | -4.45 | 1.413 | (2.668)", "-0.68 | -2.97 | 0.611 | (2.067)", "-0.34 | -1.47 | 0.146 | (1.542)", "0.00 | 0.00 | 0.000 | (1.031)", "0.25 | 1.10 | 0.079 | 0.627", "0.50 | 2.20 | 0.310 | 0.287", "0.75 | 3.29 | 0.691 | 0.074", "1.00 | 4.39 | 1.216 | 0.000", "1.35 | 5.92 | 2.161 | 0.158", "1.67 | 7.32 | (3.069) | 0.630", "1.97 | 8.64 | – | 1.439", "2.25 | 9.89 | – | 2.649"]}, "host_crystal": {"primitive_cell_Å": ["5.0785 5.0785 5.0785", "5.0785 -5.0785 -5.0785", "-5.0785 5.0785 -5.0785"], "supercell_matrix": [[-1, 1, 0], [-1, -1, -2], [-1, -2, -1]], "nearest_image_Å": 14.4, "means_over_directions_in_r²SCAN": {"optical_permittivity": 4.31, "static_permittivity": 10.5, "mean_longitudinal_optical_phonon_meV": 70}, "masses_of_one_band_and_valley_in_HSE06": {"electron": {"density_of_states": 0.22, "harmonic_mean": 0.22}, "hole": {"density_of_states": 5.0, "harmonic_mean": 4.4}}}, "notes_on_the_results": {"notes_with_values_in_HSE06_unless_they_name_another_method": ["In N_O–Si_In(+3), N has left its site.", "This N_O–Si_In(+2) lies 0.39 eV above the lowest that was found at that charge, and so is metastable. The level between the two charges' lowest states is at 1.49 eV from the valence band's edge.", "In N_O–Si_In(+2), N has left its site.", "At the other charge's structure N_O–Si_In(+2) has a lower electronic state than the one whose values are given: by 0.42 eV in HSE06 (net spin 2 μB), 0.44 eV in DD-r²SCAN (net spin 0 μB), 0.36 eV in HISS (net spin 2 μB) and 0.24 eV in r²SCAN (net spin 1.8 μB).", "In HSE06 the curves leave out one or more points at or between the minima, from where the energy or slope breaks from their trend, so barriers beyond that are less sure."]}, "run_times": ["HSE06 relaxation and search for lower electronic states in our DFT code, 4 runs (160 atoms): 25 to 39 s each on one H100.", "HSE06 in our DFT code: both charges' relaxations, the points of both curves, and the searches for lower electronic states (160 atoms): 221 s on one H100.", "HSE06 relaxation of the perfect supercell, and band edges in the primitive cell, in our DFT code (160 atoms): 18 s on one H200.", "HSE06 electron–phonon couplings with the band edges in our DFT code (160 atoms): 238 s on one H100.", "DD-r²SCAN in our DFT code: both charges' relaxations, the points of both curves, and the searches for lower electronic states (160 atoms): 306 s on one H100.", "DD-r²SCAN relaxation of the perfect supercell, and band edges in the primitive cell, in our DFT code (160 atoms): 17 s on one H100.", "HISS in our DFT code: both charges' relaxations, the points of both curves, and the searches for lower electronic states (160 atoms): 292 s on one H100.", "HISS relaxation of the perfect supercell, and band edges in the primitive cell, in our DFT code (160 atoms): 38 s on one H200.", "r²SCAN in our DFT code: both charges' relaxations, the points of both curves, and the searches for lower electronic states (160 atoms): 1,059 s on 32 vCPUs (AMD EPYC 9755).", "r²SCAN relaxation of the perfect supercell, and band edges in the primitive cell, in our DFT code (160 atoms): 28 s on 32 vCPUs (AMD EPYC)."]}